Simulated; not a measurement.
{"formula": "CeNi2B2C", "space_group": "I4/mmm", "property": "orbital make-up of the electronic states", "method": {"name": "r²SCAN, with Löwdin's projections of the states", "program": "our DFT code", "known_error": "In our tests on 61 crystals, our DFT code and VASP agreed within 0.05 eV on a centre and 1 point on a share nine times in ten, but another choice of orbitals often changes a share by 10 to 60% of itself, and typically moves a centre by 0.1 eV, or by 0.3 for an early metal's d and 0.7 for a metal's p."}, "notes": ["Our DFT code projects the states on free atoms' orbitals, made orthogonal by Löwdin's method, and our own script averages over energy, so counts and shares are approximate.", "A shell's centre is the mean energy of the middle 80% of its filled states, over all its element's atoms, and its marks are the means around their 10% and 90% points. Its count includes its share of the bonds, so a formally empty shell has one too.", "Energies are from the Fermi level, and states are counted down to −12 eV, or −17 for Ce 5d, B 2p and C 2p. A shell may have gaps between its marks, so its centre is a mean and needn't be a level. Weight in a distant band can pull a mark far out, and the centre too.", "Densities of states are of both spins, and are converged to about 5%, except beside narrow peaks and in dips. Those at the Fermi level are averaged over about 0.1 eV, so beside a steep edge they take in its tail.", "The rest of the states lies in shells that aren't named, such as most elements' outer s, or in no orbital, as between the atoms. Most metals' empty p shells aren't projected on, so their neighbours' counts and shares take in part of that weight.", "The d shell of Ce is wide enough to take in part of the neighbours' states, so its weight in the filled states and at the Fermi level can be too high.", "These states are calculated without spin–orbit coupling, which would split Ce 4f.", "The remaining notes are on the crystal's structure and ground state.", "r²SCAN leaves the 4f electron of trivalent Ce at the Fermi level, which can make an insulator a metal. A partly filled 4f shell has several states in r²SCAN, and a calculation can end in one that is up to 0.1 eV per atom above the lowest.", "r²SCAN can give a metal moments that are too large, or that the real one lacks, and can choose the wrong order."], "structure": {"cell": {"a": 3.633, "c": 10.104}, "sites": [["Ce", "2a", 0, 0, 0], ["Ni", "4d", 0, 0.5, 0.25], ["B", "4e", 0, 0, 0.3518], ["C", "2b", 0, 0, 0.5]], "relaxed_in": "r²SCAN", "starting_structure": "a calculated one from the Materials Project"}, "values": {"filled_shells": {"Ce 5d": {"electrons_per_atom": 2.2, "centre_eV": -3.63, "lower_mark_eV": -10.5, "upper_mark_eV": -0.5}, "Ce 4f": {"electrons_per_atom": 1.0, "centre_eV": -0.84, "lower_mark_eV": -3.4, "upper_mark_eV": -0.1}, "Ni 3d": {"electrons_per_atom": 8.7, "centre_eV": -2.46, "lower_mark_eV": -4.4, "upper_mark_eV": -1.3}, "B 2p": {"electrons_per_atom": 2.5, "centre_eV": -4.57, "lower_mark_eV": -8.1, "upper_mark_eV": -1.8}, "C 2p": {"electrons_per_atom": 3.2, "centre_eV": -4.72, "lower_mark_eV": -9.6, "upper_mark_eV": -1.5}}, "states_at_the_fermi_level_per_eV_per_atom": 0.68, "mean_states_per_eV_per_atom_in_ranges_from_the_fermi_level": {"−1.5 to 0 eV": 0.47, "−0.3 to 0 eV": 0.75, "0 to 0.3 eV": 0.87, "0 to 1.5 eV": 1.64}, "shares_at_the_fermi_level_percent": {"Ce 4f": 35, "Ni 3d": 30, "Ce 5d": 15, "B 2p": 11, "C 2p": 2, "the rest": 7}, "states_at_the_fermi_level_per_eV_per_atom_of_its_element": {"Ce 5d": 0.59, "Ce 4f": 1.43, "Ni 3d": 0.61, "B 2p": 0.23, "C 2p": 0.086}}, "ground_state": {"method": "r²SCAN", "program": "our DFT code", "energy_above_hull_meV_per_atom": 0, "magnetic_order": "ferromagnetic"}, "notes_on_the_results": {"notes": ["Within 1.5 eV of the Fermi level the density of states, per eV and atom and averaged over about 0.1 eV, is highest (2.32) at +1.15 eV. It stays above half of that from +0.23 to +1.43 eV. Within 1.5 eV of the Fermi level it is lowest (0.20) at −0.80 eV."]}, "run_times": {"this_property": ["Our DFT code, r²SCAN single point with density of states, 2 runs (6 atoms, 19×19×19 k-mesh for the density of states, spin-polarised): 30 s (10×10×10 k-mesh) and 55 s (16×16×16 k-mesh) on 16 vCPUs (AMD EPYC)."]}}